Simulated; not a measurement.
{"formula": "Ta7Fe3B8", "space_group": "P6/mmm", "property": "electric field gradients and quadrupole couplings", "method": {"name": "r²SCAN", "program": "dft", "known_error": "In our tests on 74 crystals, none a known magnet or with a U, 83 quadrupole couplings lay typically 10% from the measured ones, but small ones can be far off, and in four salts with nearly degenerate d orbitals Fe's Mössbauer splittings were mostly 1.6 to 3 times too large."}, "notes": ["The gradients are for atoms at rest. Vzz is the tensor's principal value of largest size. A coupling is the size of eQVzz/h, for the isotope's tabulated quadrupole moment Q (Stone, IAEA, INDC(NDS)-0833, 2021). A site's number counts its element's sites in the structure's order.", "Spin–orbit coupling is left out, which can move the gradients at and beside Ta. In our tests it moved some heavy elements' by next to nothing, and Bi's in Bi₂Se₃ by over half.", "The remaining notes are on the crystal's structure and ground state.", "r²SCAN can give a metal moments that are too large, or that the real one lacks, and can choose the wrong order."], "caution": "Some of these results are doubtful; see the notes after them.", "structure": {"cell": {"a": 8.312, "c": 3.272}, "sites": [["Ta", "1a", 0, 0, 0], ["Ta", "6l", 0.2121, 0.4242, 0], ["Fe", "3g", 0.5, 0, 0.5], ["B", "2d", "1/3", "2/3", 0.5], ["B", "6k", 0.2185, 0, 0.5]], "relaxed_in": "r²SCAN", "starting_structure": "a calculated one from the Open Quantum Materials Database"}, "values": {"sites": {"Ta1": {"Vzz_1e21_V_per_m2": 3.72, "asymmetry": 0.12, "isotope": "181Ta", "quadrupole_coupling_size_MHz": 285, "highest_NQR_line_MHz": 61.1}, "Ta2": {"Vzz_1e21_V_per_m2": 2.7, "asymmetry": 0.95, "isotope": "181Ta", "quadrupole_coupling_size_MHz": 207, "highest_NQR_line_MHz": 40.1}, "Fe": {"Vzz_1e21_V_per_m2": 0.84, "asymmetry": 0.66}, "B1": {"Vzz_1e21_V_per_m2": -0.51, "asymmetry": 0.01, "Vzz_axis": "along c", "isotope": "11B", "quadrupole_coupling_size_MHz": 0.503, "highest_NQR_line_MHz": 0.251}, "B2": {"Vzz_1e21_V_per_m2": -0.21, "asymmetry": 0.79, "Vzz_axis": "along c", "isotope": "11B", "quadrupole_coupling_size_MHz": 0.202, "highest_NQR_line_MHz": 0.111}}}, "ground_state": {"method": "r²SCAN", "program": "dft", "energy_above_hull_meV_per_atom": 0, "magnetic_order": "ferrimagnetic", "kind_of_order_is_decided_in_this_method": false}, "notes_on_the_results": {"notes": ["By Löwdin's projections, B1's p orbital along the axis of Vzz holds 0.97 electrons, and the two across it 0.95 each on average; B2's p orbital along the axis of Vzz holds 0.95 electrons, and the two across it 0.89 each on average. These counts move charge from anions to cations, so they compare only between sites with like neighbours, and to about 0.03 electron. In our tests an imbalance of under 0.2 electron followed the gradient poorly.", "At Ta1, Ta2 and Fe, a coarser mesh of k-points may change the gradient by up to a quarter, or by 0.04 × 10²¹ V/m² where it is small.", "The gradients are those of the magnetic state, whose order, uneven filling of the orbitals or slight distortion can give a site a gradient or an asymmetry that the structure's symmetry forbids. Where it makes a site's atoms differ, the largest is given. Vzz runs from −0.21 to −0.17 at B2 and from +0.65 to +0.84 at Fe. An NQR line leaves out the hyperfine field of that order, which would split it.", "Where the asymmetry is near 1, Vzz's sign and axis say little.", "The remaining notes are on the crystal's structure and ground state.", "The magnetic order is undecided, since most of the net moment is that of Fe spins, alone or in chains or layers, on which the other spins' couplings largely cancel, and no order was obtained that differs only in that these alternate.", "A non-collinear magnetic order, of which none was calculated, is likely to be lower."]}, "run_times": {"this_property": ["r²SCAN single point with electric field gradients, 2 runs (18 atoms, spin-polarised): 42 s (468 k-points) and 68 s (1,008 k-points) on 16 vCPUs (AMD EPYC).", "r²SCAN single point (18 atoms, 468 k-points, spin-polarised): 53 s on 16 vCPUs (AMD EPYC).", "Together these used 43 vCPU-minutes."]}}